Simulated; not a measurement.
{"formula": "VPO4", "space_group": "Cmcm", "property": "surface energy and band edges", "of": {"face": "(0 1 0)", "termination": "half a plane of V, with 2 O at 0.27 Å beneath it as cut"}, "method": {"name": "r²SCAN+U (U = 1 eV on V) on a slab", "program": "dft"}, "notes": ["The cut leaves half of one plane on each side, and a face that ends in a whole plane can have very different values.", "The cut breaks 18.2 V–O (1.93 to 2.09 Å) bonds per nm², for the two new faces together.", "In the slab, the orbitals that have a U started from the crystal's own filling. The free atoms were slightly shaken. The outer ions' other fillings weren't searched, and one may lie lower.", "The slab is bare and stoichiometric. A learned potential (PET-OMat) chose its cut and starting positions, from which r²SCAN+U relaxed it.", "The remaining notes are on the crystal's structure and ground state.", "In our tests on oxides, the gap in r²SCAN with a U missed measured ones by 0.5 eV on average, and was about as often too wide as too narrow.", "r²SCAN+U can choose the wrong magnetic order, or give one to a crystal that really has none."], "caution": "Some of these results are doubtful; see the notes after them.", "structure": {"cell": {"a": 5.25, "b": 7.811, "c": 6.296}, "sites": [["V", "4a", 0, 0, 0], ["P", "4c", 0, 0.3504, 0.25], ["O", "8f", 0, 0.2438, 0.0483], ["O", "8g", 0.2431, 0.4659, 0.25]], "relaxed_in": "r²SCAN+U (U = 1 eV on V)", "starting_structure": "a measured one from the Crystallography Open Database", "slab": {"atoms": 96, "thickness_A": 15.6, "surface_cell": {"a": 6.3, "b": 10.5, "gamma": 90.0}}}, "values": {"surface_energy_J_per_m2": null, "ionisation_energy_eV": null, "electron_affinity_eV": null}, "ground_state": {"method": "r²SCAN+U", "program": "dft", "energy_above_hull_meV_per_atom": 0, "magnetic_order": "antiferromagnetic"}, "notes_on_the_results": {"notes": ["The slab, or the cell that it's set against, may not have kept the crystal's state of spins and orbitals. So its figures are unreliable, and none is given as a value."], "on_the_method": {"known_error": "None applies, since it gives no value."}}, "run_times": {"this_property": ["The learned potential PET-OMat, first guess at the structure, which DFT may not use (24 atoms): 10 s on 4 vCPUs (AMD EPYC).", "The learned potential PET-OMat, screening and relaxations of candidate slabs, 4 runs: from 3.5 min (at most 96 atoms, 1 face) to 9.8 min (at most 96 atoms, 8 faces) on 16 vCPUs (AMD EPYC), summing to 25 min.", "r²SCAN+U relaxation in a fixed cell, 8 runs (spin-polarised): from 51 s (24 atoms, 60 k-points, 6 steps) to 8.9 min (168 atoms, 4 k-points, cell with vacuum, 7 steps) on 16 vCPUs (AMD EPYC), summing to 39 min.", "r²SCAN+U single point (24 atoms, 60 k-points, spin-polarised): 37 s on 4 vCPUs (AMD EPYC).", "r²SCAN+U single point, 9 runs (spin-polarised): from 17 s (48 atoms, 24 k-points) to 4.2 min (168 atoms, 6 k-points, cell with vacuum) on 16 vCPUs (AMD EPYC), summing to 16 min.", "r²SCAN+U single point with band energies, 2 runs (6 k-points, spin-polarised, cell with vacuum): 7.6 min (144 atoms, bands at 17 k-points) and 9.5 min (168 atoms, bands at 14 k-points) on 16 vCPUs (AMD EPYC).", "r²SCAN+U single point with band energies (24 atoms, 36 k-points, bands at 1 k-point, spin-polarised): 21 s on 4 vCPUs (AMD EPYC).", "HSE06 single point with band energies (24 atoms, 36 k-points, bands at 1 k-point, spin-polarised): 44 s on 16 vCPUs (AMD EPYC).", "HSE06 single point, 2 runs (4 k-points, spin-polarised, cell with vacuum): 2.0 h (96 atoms) and 4.0 h (120 atoms) on 32 vCPUs.", "Together these used 219 vCPU-hours.", "These runs were for 3 cuts of its faces together."]}}